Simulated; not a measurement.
{"formula": "SnGe7Te8", "space_group": "R3m", "property": "point defect", "of": {"defect": "Ge on Sn's site"}, "method": {"name": "HSE06 supercell at one k-point, with the atoms held where r²SCAN+rVV10 left them after a search in PBEsol, and corrected for its size", "program": "VASP 6.6.1, with our DFT code for the band gap and the permittivities, and pydefect 0.10.1 for the correction", "known_error": "This sort of defect wasn't checked systematically, but donors' levels deeper than 0.1 eV were 0.3 eV from measured ones on average, and anion vacancies' 0.5 eV."}, "notes": ["An electron that might trap itself beside it wasn't sought. Only the nearest neighbours are listed, so longer bonds may be left out.", "The remaining notes are on the crystal's structure and ground state.", "The ground state's two gaps alone don't show whether spin–orbit coupling has inverted the bands."], "caution": "Some of these results are doubtful; see the notes after them.", "structure": {"cell": {"a": 8.415, "c": 21.837}, "sites": [["Sn", "3a", 0, 0, 0], ["Ge", "3a", 0, 0, 0.4979], ["Ge", "9b", 0.1672, 0.8328, 0.3267], ["Ge", "9b", 0.1662, 0.8338, 0.8279], ["Te", "3a", 0, 0, 0.2611], ["Te", "3a", 0, 0, 0.7614], ["Te", "9b", 0.1619, 0.8381, 0.5923], ["Te", "9b", 0.1685, 0.8315, 0.0964]], "relaxed_in": "r²SCAN+rVV10", "starting_structure": "an ordered model of a disordered alloy, made by putting other elements into a structure from the Materials Project or the Crystallography Open Database and relaxing it with the learned potential PET-OMat"}, "values": {"host_band_gap_eV": 0.56, "stable_charges": [0], "transition_levels": []}, "ground_state": {"method": "r²SCAN+rVV10", "program": "our DFT code", "energy_above_hull_meV_per_atom": 30, "magnetic_order": "none"}, "notes_on_the_results": {"notes": ["Charges from +2 to −2 were calculated, in a supercell of 64 atoms whose images lie 12.1 Å apart. There, at one mean-value k-point, away from Γ, VASP relaxed 13 defect structures with PBEsol, and then, with r²SCAN+rVV10, the best at each charge that the defect held. A relaxation stops, often at its first step in the second functional, once it is predicted to gain under 4 meV more in the first or 8 meV in the second, and that gain is counted. One that runs out of steps may have up to 50 meV left. The size correction (after Kumagai and Oba) uses a static permittivity of 34 to 93 by axis, from our DFT code's perturbation theory with r²SCAN. That functional gives this crystal a direct gap of only 0.38 eV, so the permittivity is a rough one, from a coarse k-mesh that avoids the points of high symmetry.", "VASP then ran HSE06 on one of the defect's structures and on the perfect cell, with the atoms held. Those are the states that were stable in r²SCAN or might become so, and the hybrid hasn't tested any other charge. The valence-band top is the perfect cell's highest level, moved by r²SCAN's step from its k-point to the true top, and the gap of 0.6 eV is HSE06's by our DFT code. These values leave out spin–orbit coupling, which narrows the ground state's gap by 0.02 eV.", "The defect is neutral at every Fermi level, with no level found in the gap. No positive state was found to be stable in the gap. No negative state was found to be stable in the gap.", "Counting from the valence-band top, the study from r²SCAN+rVV10's energies, in the same gap, has no level in the gap.", "At a charge of 0, it has 6 Te at 2.78 to 3.28 Å, where Sn had 6 Te at 2.98 to 3.23 Å.", "The remaining notes are on the crystal's structure and ground state.", "In r²SCAN+rVV10, a gap as narrow as this crystal's is often half the real one, or less."]}, "run_times": {"this_property": ["Our DFT code, r²SCAN single point, 2 runs (16 atoms): 9 s (3×3×3 k-mesh) and 27 s (108 k-points) on 4 vCPUs (Intel Xeon 6975P-C).", "Our DFT code, r²SCAN single point with band energies, 4 runs (16 atoms): from 13 s (4×4×4 k-mesh, bands at 3 k-points) to 1.9 min (4×4×4 k-mesh, bands at 50 k-points) on 4 vCPUs, summing to 3.2 min.", "Our DFT code, HSE06 single point with band energies (16 atoms, 50 k-points, bands at 3 k-points): 4.4 min on 16 vCPUs (AMD EPYC).", "Our DFT code, r²SCAN DFPT permittivity and Born charges with their ground state (16 atoms, 25 k-points): 4.3 min on 16 vCPUs (AMD EPYC).", "Our DFT code, r²SCAN DFPT Γ-point phonons with their ground state (16 atoms, 25 k-points): 29 min on 16 vCPUs (AMD EPYC).", "pydefect, finite-size charge corrections, 12 runs: 2 to 3 s each on 4 vCPUs (AMD EPYC), summing to 30 s.", "Its runs, timed or not, include those on the perfect crystal, and the semilocal search for the defect's structures."]}}